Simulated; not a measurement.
{"formula": "BaMnCl6", "space_group": "C2/c", "property": "a calculation that gave no result", "of": {"calculation": "magnetocrystalline anisotropy", "settings": {"functional": "r2SCAN", "self-consistent": false}}, "method": {"name": "magnetocrystalline anisotropy, for the crystal as relaxed in r²SCAN+U+rVV10 (U = 1.7 eV on Mn)", "program": "dft"}, "notes": ["The remaining notes are on the crystal's structure and ground state.", "In our tests on five chlorides and bromides, the gap in r²SCAN with a U was up to 1.5 eV too narrow.", "r²SCAN+U+rVV10 can choose the wrong magnetic order, or give one to a crystal that really has none."], "caution": "The crystal's structure or ground state is in some doubt; see the notes after the results.", "structure": {"cell": {"a": 9.534, "b": 8.652, "c": 10.222, "beta": 91.07}, "sites": [["Ba", "4e", 0, 0.5253, 0.25], ["Mn", "4c", 0.25, 0.25, 0], ["Cl", "8f", 0.0215, 0.1967, 0.9499], ["Cl", "8f", 0.2042, 0.2288, 0.2197], ["Cl", "8f", 0.2, 0.5095, 0.0031]], "relaxed_in": "r²SCAN+U+rVV10 (U = 1.7 eV on Mn)", "starting_structure": "a calculated one from the Alexandria database"}, "ground_state": {"method": "r²SCAN+U+rVV10", "program": "dft", "energy_above_hull_meV_per_atom": 0, "magnetic_order": "ferromagnetic", "kind_of_order_is_decided_in_this_method": false}, "notes_on_the_results": {"notes": ["The anisotropy is not settled, since second variation comes out unstable, and self-consistent runs alone aren't made for an order of so low a symmetry. The finest k-mesh has 30 points, with a smearing of 0.05 eV. An unstable response may be the method's fault, or the calculated collinear order may be no minimum.", "The remaining notes are on the crystal's structure and ground state.", "The magnetic order is undecided, since the lowest states are too close to rank with confidence.", "The gap depends on the order: in r²SCAN+U+rVV10 and on the same k-points, another state, with opposed spins and no net moment, has a gap that is 0.08 eV wider."]}, "run_times": {"this_calculation": ["r²SCAN single point with force-theorem magnetic anisotropy, stopped by an error, 3 runs (16 atoms, 30 k-points, spin-polarised): 39 to 81 s each on 16 vCPUs (Intel Xeon), summing to 2.8 min.", "r²SCAN single point (16 atoms, 30 k-points, spin-polarised): 63 s on 4 vCPUs (Intel Xeon).", "pymatgen, Ewald sums of magnetic dipoles: 1 s on 4 vCPUs (AMD EPYC).", "Together these used 49 vCPU-minutes."]}}